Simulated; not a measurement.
{"formula": "AlNbO4", "space_group": "P2/c", "property": "infrared spectrum", "method": {"name": "r²SCAN, from the harmonic vibrations at Γ and the Born charges", "program": "dft", "known_error": "In our tests of r²SCAN on 200 measured infrared and Raman lines of 41 crystals, half of the frequencies were within 1.6% and nine in ten within 7%, soft ones worst, but no intensity was compared with a measurement."}, "notes": ["By symmetry, the optical modes are 8Ag + 10Bg, seen in Raman spectra alone; and 7Au + 8Bu, seen in infrared spectra alone.", "Only a few kinds of bond are examined in naming a mode's motion, so it may also stretch others.", "The lines are at their harmonic, transverse frequencies. Stability away from Γ wasn't calculated. Intensities are areas, averaged over directions and for a mole of the formula as it's written. A relative one has the largest as 100, and is null where symmetry forbids the line. Brackets give the direction of the field that is absorbed. Only the main shares of the kinetic energy are given.", "The remaining notes are on the crystal's structure and ground state.", "In a wide-gap oxide of Ti, V, Nb, Ta, Mo or W, the gap in r²SCAN is typically 0 to 15% below the measured edge of absorption, by our tests."], "caution": "Some of these results are doubtful; see the notes after them.", "structure": {"cell": {"a": 4.542, "b": 5.45, "c": 4.867, "beta": 91.88}, "sites": [["Al", "2e", 0, 0.1572, 0.25], ["Nb", "2f", 0.5, 0.6894, 0.25], ["O", "4g", 0.2227, 0.11, 0.9299], ["O", "4g", 0.2665, 0.3817, 0.4137]], "relaxed_in": "r²SCAN", "starting_structure": "a calculated one from the Alexandria database"}, "values": {"infrared_active_lines": 15, "strongest_line_cm-1": 514, "its_intensity_km_per_mol": 1070, "total_intensity_km_per_mol": 7947, "highest_polar_longitudinal_frequency_cm-1": 875, "lines": [{"frequency_cm-1": 156, "symmetry": "Bg", "relative_intensity": null, "raman_active": true, "kinetic_energy": "Nb 90%"}, {"frequency_cm-1": 184, "symmetry": "Ag", "relative_intensity": null, "raman_active": true, "kinetic_energy": "Nb 71%, O 15%"}, {"frequency_cm-1": 216, "symmetry": "Bu (⊥ b)", "relative_intensity": 78, "raman_active": false, "kinetic_energy": "O 62%, Nb 35%"}, {"frequency_cm-1": 221, "symmetry": "Bg", "relative_intensity": null, "raman_active": true, "kinetic_energy": "O 54%, Nb 41%"}, {"frequency_cm-1": 222, "symmetry": "Bu (⊥ b)", "relative_intensity": 19, "raman_active": false, "kinetic_energy": "O 83%, Nb 16%"}, {"frequency_cm-1": 262, "symmetry": "Au (∥ b)", "relative_intensity": 53, "raman_active": false, "kinetic_energy": "O 55%, Nb 39%"}, {"frequency_cm-1": 276, "symmetry": "Bg", "relative_intensity": null, "raman_active": true, "kinetic_energy": "O 50%, Nb 28%, Al 22%"}, {"frequency_cm-1": 297, "symmetry": "Bu (⊥ b)", "relative_intensity": 34, "raman_active": false, "kinetic_energy": "O 79%, Al 17%"}, {"frequency_cm-1": 339, "symmetry": "Bg", "relative_intensity": null, "raman_active": true, "kinetic_energy": "Al 64%, O 31%"}, {"frequency_cm-1": 344, "symmetry": "Ag", "relative_intensity": null, "raman_active": true, "kinetic_energy": "O 90%"}, {"frequency_cm-1": 374, "symmetry": "Ag", "relative_intensity": null, "raman_active": true, "kinetic_energy": "Al 69%, O 22%"}, {"frequency_cm-1": 374, "symmetry": "Au (∥ b)", "relative_intensity": 52, "raman_active": false, "kinetic_energy": "O 76%, Al 24%"}, {"frequency_cm-1": 377, "symmetry": "Bu (⊥ b)", "relative_intensity": 74, "raman_active": false, "kinetic_energy": "Al 68%, O 29%", "motion": "stretches Al–O"}, {"frequency_cm-1": 378, "symmetry": "Bg", "relative_intensity": null, "raman_active": true, "kinetic_energy": "O 80%, Al 18%"}, {"frequency_cm-1": 403, "symmetry": "Au (∥ b)", "relative_intensity": 44, "raman_active": false, "kinetic_energy": "Al 51%, O 45%"}, {"frequency_cm-1": 408, "symmetry": "Ag", "relative_intensity": null, "raman_active": true, "kinetic_energy": "O 99%", "motion": "stretches Al–O"}, {"frequency_cm-1": 436, "symmetry": "Bg", "relative_intensity": null, "raman_active": true, "kinetic_energy": "O 91%", "motion": "stretches Al–O"}, {"frequency_cm-1": 460, "symmetry": "Ag", "relative_intensity": null, "raman_active": true, "kinetic_energy": "O 97%"}, {"frequency_cm-1": 463, "symmetry": "Bu (⊥ b)", "relative_intensity": 93, "raman_active": false, "kinetic_energy": "Al 62%, O 34%", "motion": "stretches Al–O"}, {"frequency_cm-1": 490, "symmetry": "Au (∥ b)", "relative_intensity": 50, "raman_active": false, "kinetic_energy": "O 96%"}, {"frequency_cm-1": 494, "symmetry": "Bg", "relative_intensity": null, "raman_active": true, "kinetic_energy": "Al 65%, O 18%, Nb 17%", "motion": "stretches Al–O"}, {"frequency_cm-1": 501, "symmetry": "Bg", "relative_intensity": null, "raman_active": true, "kinetic_energy": "O 85%", "motion": "stretches Nb–O"}, {"frequency_cm-1": 514, "symmetry": "Bu (⊥ b)", "relative_intensity": 100, "raman_active": false, "kinetic_energy": "O 84%", "motion": "stretches Nb–O"}, {"frequency_cm-1": 535, "symmetry": "Ag", "relative_intensity": null, "raman_active": true, "kinetic_energy": "O 87%", "motion": "stretches Nb–O and Al–O"}, {"frequency_cm-1": 541, "symmetry": "Bu (⊥ b)", "relative_intensity": 37, "raman_active": false, "kinetic_energy": "O 90%", "motion": "stretches Al–O"}, {"frequency_cm-1": 573, "symmetry": "Au (∥ b)", "relative_intensity": 12, "raman_active": false, "kinetic_energy": "O 93%", "motion": "stretches Al–O and Nb–O"}, {"frequency_cm-1": 611, "symmetry": "Bu (⊥ b)", "relative_intensity": 85, "raman_active": false, "kinetic_energy": "O 70%, Nb 23%", "motion": "stretches Nb–O"}, {"frequency_cm-1": 630, "symmetry": "Au (∥ b)", "relative_intensity": 5, "raman_active": false, "kinetic_energy": "O 100%", "motion": "stretches Al–O and Nb–O"}, {"frequency_cm-1": 638, "symmetry": "Bg", "relative_intensity": null, "raman_active": true, "kinetic_energy": "O 95%", "motion": "stretches Al–O and Nb–O"}, {"frequency_cm-1": 677, "symmetry": "Ag", "relative_intensity": null, "raman_active": true, "kinetic_energy": "O 95%", "motion": "stretches Nb–O"}, {"frequency_cm-1": 767, "symmetry": "Au (∥ b)", "relative_intensity": 6, "raman_active": false, "kinetic_energy": "O 100%", "motion": "stretches Nb–O"}, {"frequency_cm-1": 770, "symmetry": "Bg", "relative_intensity": null, "raman_active": true, "kinetic_energy": "O 89%", "motion": "stretches Nb–O"}, {"frequency_cm-1": 847, "symmetry": "Ag", "relative_intensity": null, "raman_active": true, "kinetic_energy": "O 96%", "motion": "stretches Nb–O"}]}, "ground_state": {"method": "r²SCAN", "program": "dft", "energy_above_hull_meV_per_atom": 15, "magnetic_order": "none"}, "notes_on_the_results": {"notes": ["The second strongest line, at 463 cm⁻¹, is 93% as strong as the strongest, so a small error could make them change places.", "The Born charges, as means over directions and each element's atoms, are 3.75 for Al, 6.01 for Nb and −2.44 for O. A line's dipole needn't follow from the mean Born charges, since their principal values run from 4.78 to 7.42 for Nb and from −4.09 to −1.20 for O.", "The remaining notes are on the crystal's structure and ground state.", "The crystal lies 15 meV per atom above another structure of this formula, one from the Materials Project in space group C2/m."]}, "run_times": {"this_property": ["r²SCAN DFPT Γ-point phonons, permittivity and Born charges with their ground state (12 atoms, 90 k-points, further k-points of its own for the field's response): 22 s on 16 vCPUs (Intel Xeon)."]}}